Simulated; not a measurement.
{"formula": "C8H11NO2S", "space_group": "P-1", "property": "refractive index and optical absorption", "method": {"name": "r²SCAN+rVV10 by independent particles, moved to HSE06's gap, without excitons, local fields, phonons or spin–orbit coupling", "program": "dft", "known_error": "In our tests on three crystals of molecules or rare-gas atoms the refractive index was 6 to 9% too high, partly because their relaxed cells are denser than the measured ones."}, "notes": ["Local fields, which are strong in a molecule or a molecular ion, would lower the index most along its bonds, and can halve the birefringence, though they hardly changed a carbonate's.", "The onsets rest on HSE06's gap, which is too narrow in such crystals, and leave out excitons, which lower a real edge and so take back much of that error, or reverse it. In our two tests, that gap lay 0.3 and 0.4 eV above the measured edge of absorption.", "Coordinates of k are in the reciprocal axes of the conventional cell.", "The remaining notes are on the crystal's structure and ground state.", "In a crystal of molecules, the gap in r²SCAN+rVV10 was typically 35 to 45% narrower than by G₀W₀ in our tests."], "caution": "The crystal's structure or ground state is in some doubt; see the notes after the results.", "values": {"refractive_index_at_long_wavelengths": 1.72, "electronic_permittivity": 2.97, "refractive_index_at_589_nm": 1.76, "refractive_index_at_589_nm_by_polarisation": {"at 37° from c": 1.57, "at 29° from a": 1.81, "at 40° from b": 1.88}, "birefringence_at_long_wavelengths": 0.275, "birefringence_at_589_nm": 0.307, "abbe_number": 29, "onset_of_direct_absorption_at_1_per_μm_eV": 5.16, "onset_above_band_gap_eV": 0.12, "onset_of_direct_absorption_at_10_per_μm_eV": 5.28, "direct_absorption_at_589_nm_per_μm": 0, "efficiency_of_an_ideal_solar_cell_0.5_μm_thick_by_direct_absorption_percent": 0.0}, "structure": {"cell": {"a": 5.694, "b": 9.058, "c": 8.611, "alpha": 82.34, "beta": 88.02, "gamma": 70.18}, "sites": [["C", "2i", 0.0555, 0.0671, 0.1721], ["C", "2i", 0.1116, 0.8253, 0.3499], ["C", "2i", 0.1586, 0.1663, 0.055], ["C", "2i", 0.1374, 0.1192, 0.6074], ["C", "2i", 0.2052, 0.9174, 0.2402], ["C", "2i", 0.1959, 0.8792, 0.7838], ["C", "2i", 0.2678, 0.4969, 0.7292], ["C", "2i", 0.2916, 0.9719, 0.6754], ["H", "2i", 0.0756, 0.1828, 0.9384], ["H", "2i", 0.1094, 0.5888, 0.668], ["H", "2i", 0.1235, 0.284, 0.0887], ["H", "2i", 0.2106, 0.452, 0.8427], ["H", "2i", 0.2327, 0.7104, 0.4023], ["H", "2i", 0.2134, 0.191, 0.5235], ["H", "2i", 0.3479, 0.4029, 0.6564], ["H", "2i", 0.3598, 0.111, 0.046], ["H", "2i", 0.4, 0.8741, 0.2069], ["H", "2i", 0.313, 0.6916, 0.9664], ["H", "2i", 0.4873, 0.9282, 0.6462], ["O", "2i", 0.3136, 0.5302, 0.1336], ["O", "2i", 0.4244, 0.36, 0.388], ["N", "2i", 0.3599, 0.7317, 0.8573], ["S", "2i", 0.4973, 0.5815, 0.7612]], "relaxed_in": "r²SCAN+rVV10", "starting_structure": "a measured one from the Crystallography Open Database"}, "ground_state": {"method": "r²SCAN+rVV10", "program": "dft", "energy_above_hull_meV_per_atom": 178, "magnetic_order": "none"}, "notes_on_the_results": {"notes": ["Every transition is moved up by 0.81 eV, which makes the least direct gap 5.15 eV, as in HSE06. The band gap in HSE06 is 5.04 eV, and without phonons nothing is absorbed between the two.", "The transition across r²SCAN+rVV10's least direct gap, at the zone-boundary point k = (0.5, 0, −0.5), is forbidden or nearly so: its Kane energy 2|p|²/m is under 0.01 eV. The first transition at that point whose mean Kane energy is 1 eV or more lies 0.24 eV higher.", "Some polarisation reaches 1 per μm at 5.15 eV, and at 5.38 eV all of them do, a spread of 0.23 eV. The first polarisation lies at 48° from b and the last at 41° from c, 88° apart.", "Up to 12 eV, the mean ε₂, smoothed by 0.1 eV, has peaks of 5.5 at 5.7 eV and 0.72 at 7.6 eV.", "The remaining notes are on the crystal's structure and ground state.", "The crystal's relaxation moved far from the starting structure.", "Its volume ends 8% smaller and its cell's c ends 7% shorter than in the measured structure from which it began. The calculation leaves out thermal and zero-point expansion."]}, "run_times": {"this_property": ["HSE06 single point with band energies (46 atoms, 18 k-points, bands at 7 k-points): 23 s on 16 vCPUs (AMD EPYC).", "r²SCAN+rVV10 single point with independent-particle optics (46 atoms, 45 k-points, 171 bands, k·p interpolation between the k-points): 29 s on 16 vCPUs (AMD EPYC).", "r²SCAN+rVV10 single point with independent-particle optics (46 atoms, 45 k-points, 1 k-point for the optics, 68 empty bands): 19 s on 16 vCPUs (AMD EPYC).", "Together these used 19 vCPU-minutes."]}}